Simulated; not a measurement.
{"formula": "Cu2HfSe3", "space_group": "C2/m", "property": "point defect", "of": {"defect": "Cu vacancy", "site": ["Cu", "4i", 0.2906, 0, 0.5587]}, "method": {"name": "r²SCAN supercell at one k-point, searched from several starting structures in PBEsol, corrected for its size, and set against HSE06's band edges", "program": "VASP 6.6.1, with our DFT code for the band edges and the permittivity, and pydefect 0.10.1 for the correction"}, "notes": ["The remaining notes are on the crystal's structure and ground state.", "r²SCAN puts Cu's and Ag's filled d levels too high, so such a compound's gap is typically 0.6 to 1.1 eV too narrow, and can close."], "values": {"host_band_gap_eV": 1.27, "stable_charges": [0, -1], "transition_levels": [{"charges": "0/-1", "above_valence_band_eV": 0.04, "below_conduction_band_eV": 1.23, "kind": "shallow acceptor"}], "formation_energy_with_fermi_level_at_valence_band_top_eV": {"0": 0.58, "-1": 0.62}, "formation_energy_with_fermi_level_in_mid_gap_eV": -0.01, "growth_for_these_energies": {"favours_the_defect": "most", "chemical_potentials_from_elements_at_0_K_eV": {"Cu": 0.0}, "in_equilibrium_with": ["solid Cu₃Se₂ from the Materials Project", "solid HfSe₂ from the Materials Project"]}}, "structure": {"cell": {"a": 19.151, "b": 3.855, "c": 6.842, "beta": 96.83}, "sites": [["Cu", "4i", 0.045, 0, 0.1596], ["Cu", "4i", 0.2906, 0, 0.5587], ["Hf", "4i", 0.3524, 0, 0.9525], ["Se", "4i", 0.0848, 0, 0.8328], ["Se", "4i", 0.2459, 0, 0.2153], ["Se", "4i", 0.4161, 0, 0.6451]], "relaxed_in": "r²SCAN", "starting_structure": "a calculated one, made by putting other elements into a structure from the Materials Project or the Crystallography Open Database and relaxing it with the learned potential PET-OMat"}, "ground_state": {"method": "r²SCAN", "program": "our DFT code", "energy_above_hull_meV_per_atom": 0, "magnetic_order": "none"}, "notes_on_the_results": {"notes": ["Charges from +1 to −1 were calculated, in a supercell of 48 atoms whose images lie 10.3 Å apart. There, at one mean-value k-point, away from Γ, VASP relaxed eight defect structures with PBEsol, and then, with r²SCAN, the best at each charge that the defect held. A relaxation stops, often at its first step in the second functional, once it is predicted to gain under 4 meV more in the first or 8 meV in the second, and that gain is counted. One that runs out of steps may have up to 50 meV left. The size correction (after Kumagai and Oba) uses a static permittivity of 10 to 22 by axis. Of two sites it is on the one that is lowest at a charge of −1, by 0.75 eV in PBEsol. Its other charges were started only there, and on another site its levels may differ.", "Aligned by the mean electrostatic potential, HSE06's valence-band top lies 0.42 eV below r²SCAN's, and its conduction-band bottom 0.10 eV above r²SCAN's, whose gap is 0.75 eV with the supercell's settings. These values leave out spin–orbit coupling, which narrows the ground state's gap by 0.04 eV. Unless it is said below, a deep level stays put while those edges move, so its depth changes by that edge's shift.", "The level (0/−1) is shallow: no deeper state of its hole was found by a search that began in PBEsol, and a hydrogen-like model with a calculated band mass of 0.56 free-electron masses binds it by roughly 0.04 eV.", "At a charge of −1, its 4 nearest Se (at first 2.40 to 2.62 Å away) move by under 0.05 Å on average, its 2 nearest Cu (at first 2.55 Å away) move about 0.05 Å inwards, and its nearest Hf (at first 2.81 Å away) moves about 0.1 Å inwards.", "With the Fermi level less than 0.65 eV below the conduction-band bottom its energy is below zero, so it would form until it had pushed the Fermi level back."], "on_the_method": {"known_error": "This sort of defect wasn't checked systematically, but donors' levels deeper than 0.1 eV were 0.4 eV from measured ones on average, and anion vacancies' 0.6 eV; formation energies were 0.5 eV off for Schottky and Frenkel pairs, nearly all in halides, and a like calculation of neutral oxygen vacancies was 0.8 eV off."}}, "run_times": {"this_property": ["Our DFT code, r²SCAN single point (12 atoms, 36 k-points): 31 s on 4 vCPUs (Intel Xeon).", "Our DFT code, HSE06 single point with band energies (12 atoms, 64 k-points, bands at 3 k-points): 5.1 min on 16 vCPUs (Intel Xeon).", "Our DFT code, r²SCAN single point with band energies (12 atoms, 100 k-points, bands at 4 k-points): 23 s on 4 vCPUs (Intel Xeon).", "Our DFT code, r²SCAN DFPT Γ-point phonons, permittivity and Born charges with their ground state (12 atoms, 135 k-points, 600-point k-mesh for the density and further k-points of its own for the field's response): 11 min on 16 vCPUs (Intel Xeon).", "pydefect, finite-size charge corrections, 7 runs: 2 to 3 s each on 4 vCPUs (AMD EPYC), summing to 15 s.", "Its runs, timed or not, include those on the perfect crystal, and any on an element, but not those behind its hull of competing phases."]}}